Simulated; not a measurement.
{"formula": "Zr3Co3Zn", "space_group": "Cmcm", "property": "orbital make-up of the electronic states", "method": {"name": "r²SCAN, with Löwdin's projections of the states", "program": "our DFT code", "known_error": "In our tests on 61 crystals, our DFT code and VASP agreed within 0.05 eV on a centre and 1 point on a share nine times in ten, but another choice of orbitals often changes a share by 10 to 60% of itself, and typically moves a centre by 0.1 eV, or by 0.3 for an early metal's d and 0.7 for a metal's p."}, "notes": ["Our DFT code projects the states on free atoms' orbitals, made orthogonal by Löwdin's method, and our own script averages over energy, so counts and shares are approximate.", "A shell's centre is the mean energy of the middle 80% of its filled states, over all its element's atoms, and its marks are the means around their 10% and 90% points. Its count includes its share of the bonds, so a formally empty shell has one too.", "In our tests against measurement (in arXiv:1505.05245 and arXiv:2007.11150), r²SCAN put the d states of Zn and Cd 1.6 to 3.2 eV too high.", "Energies are from the Fermi level, and states are counted down to −12 eV, or −17 for Zr 4d and Zn 3d. A shell may have gaps between its marks, so its centre is a mean and needn't be a level. Weight in a distant band can pull a mark far out, and the centre too.", "Densities of states are of both spins, and are converged to about 5%, except beside narrow peaks and in dips. Those at the Fermi level are averaged over about 0.1 eV, so beside a steep edge they take in its tail.", "The rest of the states lies in shells that aren't named, such as most elements' outer s, or in no orbital, as between the atoms. Most metals' empty p shells aren't projected on, so their neighbours' counts and shares take in part of that weight.", "The remaining notes are on the crystal's structure and ground state.", "r²SCAN puts the magnetic metals Cr, Fe and Co too low in energy beside many of their compounds, so one that has been made can seem unstable, most of all where that element is among its competing phases."], "structure": {"cell": {"a": 4.01, "b": 9.072, "c": 12.137}, "sites": [["Zr", "4c", 0, 0.0159, 0.25], ["Zr", "8f", 0, 0.3016, 0.1043], ["Co", "4c", 0, 0.7452, 0.25], ["Co", "8f", 0, 0.4059, 0.5939], ["Zn", "4a", 0, 0, 0]], "relaxed_in": "r²SCAN", "starting_structure": "a calculated one from the Alexandria database"}, "values": {"filled_shells": {"Zr 4d": {"electrons_per_atom": 3.2, "centre_eV": -2.2, "lower_mark_eV": -4.2, "upper_mark_eV": -0.5}, "Co 3d": {"electrons_per_atom": 8.0, "centre_eV": -1.83, "lower_mark_eV": -3.0, "upper_mark_eV": -0.7}, "Zn 3d": {"electrons_per_atom": 9.9, "centre_eV": -7.31, "lower_mark_eV": -7.4, "upper_mark_eV": -7.2}}, "states_at_the_fermi_level_per_eV_per_atom": 0.62, "mean_states_per_eV_per_atom_in_ranges_from_the_fermi_level": {"−1.5 to 0 eV": 1.27, "−0.3 to 0 eV": 0.71, "0 to 0.3 eV": 0.67, "0 to 1.5 eV": 0.9}, "shares_at_the_fermi_level_percent": {"Zr 4d": 46, "Co 3d": 36, "the rest": 18}, "states_at_the_fermi_level_per_eV_per_atom_of_its_element": {"Zr 4d": 0.66, "Co 3d": 0.52, "Zn 3d": 0.015}}, "ground_state": {"method": "r²SCAN", "program": "our DFT code", "energy_above_hull_meV_per_atom": 82, "magnetic_order": "none"}, "notes_on_the_results": {"notes": ["Within 1.5 eV of the Fermi level the density of states, per eV and atom and averaged over about 0.1 eV, is highest (2.33) at −1.40 eV. Within 1.5 eV of the Fermi level it is lowest (0.62) at the Fermi level."]}, "run_times": {"this_property": ["Our DFT code, r²SCAN single point with density of states (14 atoms, 300 k-points, 1,944-point k-mesh for the density of states): 62 s on 16 vCPUs (AMD EPYC)."]}}